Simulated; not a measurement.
{"formula": "Ca2YPaO6", "space_group": "R3", "property": "refractive index and optical absorption", "method": {"name": "r²SCAN by independent particles, moved to HSE06's gap, without excitons, local fields, phonons or spin–orbit coupling", "program": "dft", "known_error": "In our tests on 54 crystals with direct gaps over 1.2 eV, it missed the refractive index measured below the gap by 3% on average, while Abbe numbers were about a quarter too high, and absorption near the edge was often only half the measured."}, "notes": ["If p, d or f levels of Pa form a band edge, spin–orbit coupling mixes them, which can brighten a weak or forbidden transition, though not one that parity forbids. r²SCAN misplaces the f levels of Pa, so the transitions from or to them are unreliable.", "The onsets share the error of HSE06's gap. In our three tests on gaps that end in an empty f level, HSE06 without spin–orbit coupling lay 0 to 1.1 eV above the measured optical gap.", "Coordinates of k are in the reciprocal axes of the conventional cell.", "The remaining notes are on the crystal's structure and ground state.", "Few compounds of Pa have been made, so a missing competing phase is likelier than usual.", "Where empty 5f levels set the gap, that in r²SCAN can be far narrower than a hybrid functional's, and we haven't tested it against measurement.", "With spin–orbit coupling a gap in r²SCAN is usually too narrow, so it needn't be nearer the real one than the gap without."], "caution": "Some of these results are doubtful; see the notes after them.", "structure": {"cell": {"a": 5.847, "c": 15.055}, "sites": [["Ca", "3a", 0, 0, 0], ["Ca", "3a", 0, 0, 0.4972], ["Y", "3a", 0, 0, 0.2181], ["Pa", "3a", 0, 0, 0.7146], ["O", "9b", 0.0549, 0.3524, 0.7825], ["O", "9b", 0.0607, 0.6932, 0.2861]], "relaxed_in": "r²SCAN", "starting_structure": "a calculated one from the Alexandria database"}, "values": {"refractive_index_at_long_wavelengths": 1.88, "electronic_permittivity": 3.54, "refractive_index_at_589_nm": 1.91, "refractive_index_at_589_nm_by_polarisation": {"across c": 1.92, "along c": 1.9}, "birefringence_at_long_wavelengths": 0.016, "birefringence_at_589_nm": 0.016, "abbe_number": 44, "onset_of_direct_absorption_at_1_per_μm_eV": 5.59, "onset_above_band_gap_eV": 0.15, "onset_of_direct_absorption_at_10_per_μm_eV": 6.23, "direct_absorption_at_589_nm_per_μm": 0, "efficiency_of_an_ideal_solar_cell_0.5_μm_thick_by_direct_absorption_percent": 0.0}, "ground_state": {"method": "r²SCAN", "program": "dft", "energy_above_hull_meV_per_atom": 48, "magnetic_order": "none"}, "notes_on_the_results": {"notes": ["Every transition is moved up by 1.61 eV, which makes the least direct gap 5.50 eV, as in HSE06. The band gap in HSE06 is 5.44 eV, and without phonons nothing is absorbed between the two.", "The transition across r²SCAN's least direct gap, at the zone-boundary point k = (0, 0.5, 1), is forbidden or nearly so: its Kane energy 2|p|²/m is under 0.01 eV. No transition at that point up to 3.0 eV higher has a mean Kane energy of 1 eV.", "The polarisations' onsets lie close together: their spread, from where one reaches 1 per μm to where all do, is 0.02 eV.", "Up to 13 eV, the mean ε₂, smoothed by 0.1 eV, has peaks of 5.3 at 9.1 eV and 4.6 at 11.4 eV.", "Spin–orbit coupling, which is left out, narrows the least direct gap by 0.22 eV, and may move the onsets by as much."]}, "run_times": {"this_property": ["HSE06 single point with band energies (10 atoms, 50 k-points, bands at 2 k-points): 45 s on 16 vCPUs (Intel Xeon).", "r²SCAN single point with independent-particle optics (10 atoms, 5×5×5 k-mesh, 99 bands, k·p interpolation between the k-points): 49 s on 4 vCPUs (Intel Xeon).", "r²SCAN single point with independent-particle optics (10 atoms, 5×5×5 k-mesh, 1 k-point for the optics, 46 empty bands): 30 s on 4 vCPUs (Intel Xeon).", "Together these used 17 vCPU-minutes."]}}